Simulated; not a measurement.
{"formula": "Cs2Li2USe4", "space_group": "C2/m", "property": "magnetic ordering temperature, exchange couplings and magnons", "method": {"name": "r²SCAN+rVV10 fit to collinear orders' energies, with a classical Monte Carlo", "program": "The DFT code and UppASD 6.0.2", "known_error": "Our tests had too few crystals with such spins to give its error."}, "notes": ["These values belong to the calculated collinear order, which may well not be the real one, and another order would have others.", "The couplings are from the energies of collinear orders, with the relaxed crystal held. 14 runs were made, in cells of up to 36 atoms. The k-meshes have 18 to 48 points.", "The Curie–Weiss temperature is much rougher than an ordering temperature, and can have the wrong sign where couplings compete.", "With the same couplings, quantum spins S would have mean-field and Curie–Weiss temperatures (S + 1)/S times as large as these classical ones.", "The remaining notes are on the crystal's structure and ground state.", "A partly filled 5f shell has several states in r²SCAN, and a calculation can end in one that is up to 0.1 eV per atom above the lowest, with another gap and another ranking of the magnetic orders.", "The ground state's moments on uranium are the spins alone, without the orbital moments that spin–orbit coupling brings. The real moments on uranium, and their order, may be quite different, or they may vanish.", "r²SCAN puts the filled 5f levels of uranium too high and the empty ones too low, so the real gap may be much wider than r²SCAN's.", "With spin–orbit coupling a gap in r²SCAN+rVV10 is usually too narrow, so it needn't be nearer the real one than the gap without.", "r²SCAN+rVV10 can choose the wrong magnetic order, or give one to a crystal that really has none."], "caution": "Some of these results are doubtful; see the notes after them.", "structure": {"cell": {"a": 15.609, "b": 4.325, "c": 8.19, "beta": 108.76}, "sites": [["Cs", "4i", 0.1387, 0, 0.5627], ["Li", "4i", 0.3198, 0, 0.015], ["U", "2a", 0, 0, 0], ["Se", "4i", 0.1901, 0, 0.1521], ["Se", "4i", 0.483, 0, 0.2217]], "relaxed_in": "r²SCAN+rVV10", "starting_structure": "a calculated one from the Alexandria database"}, "values": {"neel_temperature_K": null}, "ground_state": {"method": "r²SCAN+rVV10", "program": "dft", "energy_above_hull_meV_per_atom": 0, "magnetic_order": "antiferromagnetic"}, "notes_on_the_results": {"notes": ["Because of the f moments of U, none of the figures below is given as a value.", "They are fitted to E = −Σ J e·e over pairs of unit vectors, so a positive J favours parallel spins. There are 4 couplings, out to 8.6 Å, which take in those of longer bonds. Of the couplings, 1 is too small to tell from none, and taken as none. The fit misses the energies by 0.07 meV per spin, where those energies span 12 meV per spin. The spins are U 2.0 μB, by the orders' net moments. Spin–orbit coupling is left out, and the functional describes the f moments of U badly, so what follows may be far from the truth. One of the orders lies 12 meV per spin below the calculated order.", "The chief couplings in meV, each with the first atom's number of such neighbours and how their spins lie: U–U +5.96 (2 at 4.32 Å, opposed), −0.09 (4 at 8.10 Å, half opposed), +0.22 (2 at 8.65 Å, parallel).", "All of one atom's couplings add up to: U −11.5 meV. In such a sum each counts as positive where it favours this order. In the model, parallel spins lie 12 meV per spin below this order, with the structure held.", "Cooled in UppASD, the model ends in a spiral or canted state, 12 meV per spin below this order. In that state the U–U pairs at 4.32 Å that are opposed in this order have a mean cosine of +1.00, and the U–U pairs at 8.10 Å that are parallel in this order have a mean cosine of −1.00.", "In a classical Monte Carlo (UppASD) the cooled state orders at 7.8 K, against 49 K in mean field. That state isn't the collinear order that was calculated. Its couplings of over a twentieth of the strongest join the spins only into chains. The Monte Carlo's figure then rests on what little holds the order together, and on the shape of the sample that was simulated, so it isn't given as a value. Whether and where the real crystal orders would also depend on quantum fluctuations and on the anisotropy, which is left out. The Curie–Weiss temperature is +46 K for these classical spins.", "The remaining notes are on the crystal's structure and ground state.", "The ground state's band edges weren't searched for again with spin–orbit coupling, so its gap with that may be too wide."]}, "run_times": {"this_property": ["r²SCAN+rVV10 single point, 14 runs (spin-polarised): from 19 s (18 atoms, 40 k-points) to 93 s (36 atoms, 24 k-points) on 16 vCPUs, summing to 10 min.", "UppASD, classical Heisenberg Monte Carlo temperature scan with the model's ground state (4 spins and 16 couplings per cell, supercells of some thousands of spins): 40 s on 16 vCPUs (AMD EPYC).", "Together these used 2.9 vCPU-hours."]}}